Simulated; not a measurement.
{"formula": "C11H16ClN5O2", "space_group": "Cc", "property": "refractive index and optical absorption", "method": {"name": "r²SCAN+rVV10 by independent particles, moved to HSE06's gap, without excitons, local fields, phonons or spin–orbit coupling", "program": "dft", "known_error": "In our tests on three crystals of molecules or rare-gas atoms the refractive index was 6 to 9% too high, partly because their relaxed cells are denser than the measured ones."}, "notes": ["Local fields, which are strong in a molecule or a molecular ion, would lower the index most along its bonds, and can halve the birefringence, though they hardly changed a carbonate's.", "The onsets rest on HSE06's gap, which is too narrow in such crystals, and leave out excitons, which lower a real edge and so take back much of that error, or reverse it. In our two tests, that gap lay 0.3 and 0.4 eV above the measured edge of absorption.", "Coordinates of k are in the reciprocal axes of the conventional cell.", "The remaining notes are on the crystal's structure and ground state.", "In a crystal of molecules, the gap in r²SCAN+rVV10 was typically 35 to 45% narrower than by G₀W₀ in our tests."], "structure": {"cell": {"a": 22.665, "b": 4.399, "c": 12.717, "beta": 108.68}, "sites": [["C", "4a", 0, -0.0121, 0], ["C", "4a", 0.0046, 0.1587, 0.2862], ["C", "4a", 0.0596, 0.2235, 0.3883], ["C", "4a", 0.1119, 0.1063, 0.0446], ["C", "4a", 0.1628, 0.4031, 0.1858], ["C", "4a", 0.2165, 0.1564, 0.0942], ["C", "4a", 0.2712, 0.1233, 0.4888], ["C", "4a", 0.3219, 0.0353, 0.4411], ["C", "4a", 0.331, 0.1391, 0.1594], ["C", "4a", 0.3808, 0.1988, 0.1055], ["C", "4a", 0.4463, 0.4659, 0.3934], ["H", "4a", 0.0004, 0.1702, 0.0579], ["H", "4a", 0.0027, 0.3261, 0.2219], ["H", "4a", 0.0099, 0.0684, 0.7539], ["H", "4a", 0.057, 0.4578, 0.4157], ["H", "4a", 0.1029, 0.1962, 0.3701], ["H", "4a", 0.2262, 0.1215, 0.4244], ["H", "4a", 0.2792, 0.3538, 0.5233], ["H", "4a", 0.3109, 0.1867, 0.8992], ["H", "4a", 0.3245, 0.2038, 0.38], ["H", "4a", 0.3279, 0.3329, 0.2107], ["H", "4a", 0.3437, 0.0636, 0.7122], ["H", "4a", 0.3748, 0.4258, 0.0677], ["H", "4a", 0.4025, 0.5034, 0.4098], ["H", "4a", 0.4263, 0.1894, 0.1692], ["H", "4a", 0.447, 0.2322, 0.3631], ["H", "4a", 0.4946, 0.2692, 0.0378], ["O", "4a", 0.3812, 0.9755, 0.0247], ["O", "4a", 0.4473, 0.3224, 0.8092], ["N", "4a", 0.0586, -0.0144, 0.9763], ["N", "4a", 0.108, 0.2994, 0.1257], ["N", "4a", 0.1647, 0.0324, 0.0259], ["N", "4a", 0.2186, 0.3461, 0.1797], ["N", "4a", 0.2705, 0.0916, 0.0755], ["Cl", "4a", 0.1615, 0.3444, 0.7915]], "relaxed_in": "r²SCAN+rVV10", "starting_structure": "a measured one from the Crystallography Open Database"}, "values": {"refractive_index_at_long_wavelengths": 1.71, "electronic_permittivity": 2.92, "refractive_index_at_589_nm": 1.74, "refractive_index_at_589_nm_by_polarisation": {"along b": 1.67, "at 6° from c": 1.7, "nearly perpendicular to the bc plane": 1.84}, "birefringence_at_long_wavelengths": 0.154, "birefringence_at_589_nm": 0.176, "abbe_number": 34, "onset_of_direct_absorption_at_1_per_μm_eV": 4.88, "onset_above_band_gap_eV": 0.07, "onset_of_direct_absorption_at_10_per_μm_eV": 5.01, "direct_absorption_at_589_nm_per_μm": 0, "efficiency_of_an_ideal_solar_cell_0.5_μm_thick_by_direct_absorption_percent": 0.0}, "ground_state": {"method": "r²SCAN+rVV10", "program": "dft", "energy_above_hull_meV_per_atom": 246, "magnetic_order": "none"}, "notes_on_the_results": {"notes": ["Every transition is moved up by 1.00 eV, which makes the least direct gap 4.82 eV, as in HSE06. That is also its band gap, to within 0.02 eV.", "The transition across r²SCAN+rVV10's least direct gap, at a point near k = (0, 0.5, 0), is forbidden or nearly so: its Kane energy 2|p|²/m is under 0.01 eV. The first transition at that point whose mean Kane energy is 1 eV or more lies 0.79 eV higher.", "Some polarisation reaches 1 per μm at 4.86 eV, and at 4.97 eV all of them do, a spread of 0.11 eV. The first polarisation lies along b and the last at 8° from c, 90° apart.", "Up to 12 eV, the mean ε₂, smoothed by 0.1 eV, has peaks of 5.4 at 5.8 eV, 2.0 at 6.8 eV and 1.2 at 9.0 eV.", "The remaining notes are on the crystal's structure and ground state.", "Its volume ends 8% smaller than in the measured structure from which it began. The calculation leaves out thermal and zero-point expansion."]}, "run_times": {"this_property": ["HSE06 single point with band energies (70 atoms, 15 k-points, bands at 8 k-points): 1.8 min on 16 vCPUs (Intel Xeon).", "r²SCAN+rVV10 single point with independent-particle optics (70 atoms, 40 k-points, 20-point k-mesh for the optics, 259 bands, k·p interpolation between the k-points): 54 s on 16 vCPUs (AMD EPYC).", "r²SCAN+rVV10 single point with independent-particle optics (70 atoms, 40 k-points, 1 k-point for the optics, 101 empty bands): 66 s on 16 vCPUs (Intel Xeon).", "Together these used 60 vCPU-minutes."]}}